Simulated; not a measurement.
{"property": "migration barrier of a dopant or an impurity", "host": "ZnTe", "host_structure": "zinc-blende", "guest": "Ru", "defect": "interstitial Ru", "charge": 0, "unpaired_electrons": 2, "choice_of_charge": "A rough first look in r²SCAN tried the charges +4, +3, +2, +1 and 0, and set aside +4 and +3, for which it had no lowest form that held its carriers. This one was taken as the lowest of the rest over part of the gap. It needn't be the stable one at a given Fermi level.", "definition": "The highest point of the lowest path that was found on which the guest can travel without end in at least one direction, counted from the defect's lowest form (a form is a relaxed local minimum), at a fixed charge and spin. As for diffusion in equilibrium, the path needn't pass through that form, though a guest that starts there has to get out of it first. The guest may take a host atom's site while that atom stays beside it (within 3.3 Å for the lowest form, unless the path has a lower one, and about 4.7 Å on the way, or 0.3 Å more in the larger cell). It leaves out the energy to form the defect, and any trapping at others.", "method": "Plane-wave PAW DFT in our DFT code, on the host's r²SCAN lattice, with the supercell fixed and all atoms free. Forms were relaxed from many starts and joined by climbing-image elastic bands, in r²SCAN at 420 eV, in 64 sites with 2×2×2 k-points. The search then went on from its low forms and hops in 128 sites with one mean-value k-point. In all it took 71 relaxations and 28 bands in r²SCAN. r²SCAN's barrier is from single points on the deciding structures, at 520 eV with 2×2×2 k-points. HSE06's adds to each of those the change from r²SCAN to HSE06 in the 64-site cell, where both relaxed the forms and the bands. HSE06 had no search of its own. The number of unpaired electrons was held, and a path on which it changes could be lower. There is no zero-point, thermal, spin–orbit or added dispersion term.", "known_errors": "Against measured barriers of interstitials, r²SCAN missed 13 in covalent semiconductors, mostly silicon, by 0.11 eV on average (at worst 0.75 too low); 5 of H, Li and He in TiO₂, SnO₂ and In₂O₃ by 0.42 eV on average (at worst 1.15 too low); and 10 loosely measured ones, most in nitrides, by 0.43 eV on average (at worst 1.15 too low). HSE06 did about as well. None was of a halogen or in HfO₂, ZrO₂ or Al₂O₃, and a measured barrier can include trapping or be along a harder direction. The search can miss a lower form or path. A second one, with other random starts and twice the effort, moved 3 of 97 barriers by over 0.1 eV. VASP, on the same structures, came within 0.02 eV of 18 r²SCAN barriers of closed-shell defects in hosts with a gap, on average, and 0.11 at worst.", "doubts": ["Some of these results are doubtful; see the notes after them."], "migration_barrier_eV": {"r2SCAN": 0.79, "HSE06": 0.79}, "r2SCAN_barrier_is_for_travel": "in all three dimensions", "directions": {"about": "These are r²SCAN's as relaxed, and those by extent count from form A. Directions and planes are in the conventional cell, and stand for their equivalents, which together may span more dimensions than one path does. All but the lowest had a lighter search, and so are upper bounds.", "r2SCAN_barriers_by_extent_of_travel_eV": {"in all three dimensions": 0.77}}, "path": {"about": "Structures and energies here are r²SCAN's as relaxed, before the final single points, and energies count from form A. A letter stands for all of a form's copies by symmetry, and a hop may be taken either way. Up to five of the lowest forms are listed, with those on the path. Other atoms than those named may lie well off their sites.", "forms": {"A": {"r2SCAN_energy_eV": 0.0, "is": "Ru between the sites. Nearest to the guest are 4 Zn at 2.65 to 2.66 Å and 6 Te at 3.09 to 3.10 Å."}, "B": {"r2SCAN_energy_eV": 0.4, "is": "Ru on a site of Zn, with a displaced Zn atom 2.4 Å from it. Nearest to the guest are 1 Zn at 2.43 Å and 4 Te at 2.66 to 2.71 Å."}, "C": {"r2SCAN_energy_eV": 0.64, "is": "Ru between the sites. Nearest to the guest are 3 Zn at 2.61 to 2.63 Å and 3 Te at 2.68 to 2.72 Å."}, "D": {"r2SCAN_energy_eV": 0.65, "is": "Ru between the sites. Nearest to the guest are 1 Te at 2.53 Å, 3 Zn at 2.58 to 2.63 Å and 3 Te at 2.91 to 2.96 Å."}, "E": {"r2SCAN_energy_eV": 0.66, "is": "Ru between the sites. Nearest to the guest are 3 Zn at 2.58 to 2.60 Å and 3 Te at 2.59 to 2.75 Å."}}, "hops": [{"hop": 1, "between": ["A", "C"], "largest_moves": "Ru by 1.9 Å", "r2SCAN_energies_along_it_eV": [0.0, 0.19, 0.77, 0.64, 0.62, 0.64], "is_the_highest": true, "its_moments_or_occupations_change_on_the_way": true}, {"hop": 2, "between": ["D", "C"], "largest_moves": "Ru by 0.8 Å", "r2SCAN_energies_along_it_eV": [0.65, 0.67, 0.7, 0.66, 0.65]}], "a_sequence_of_hops_that_repeats": [1, 2, 2, 1], "at_the_highest_saddle": "Nearest to the guest are 1 Zn at 2.42 Å, 2 Te at 2.64 to 2.67 Å, 2 Zn at 2.74 to 2.77 Å and 1 Te at 2.88 Å."}, "r2SCAN_as_relaxed_by_sites_in_the_supercell_eV": {"64": 0.78, "128": 0.77, "64, for the larger cell's form and saddle": 0.78}, "structures": {"about": "The cells are the host's r²SCAN ones. The atoms are those within 4.5 Å of the guest, in Å from it, as r²SCAN relaxed them. The saddle needn't lie beside the lowest form.", "space_group": "F-43m (216)", "conventional_cell_ang": [[6.114, 0.0, 0.0], [0.0, 6.114, 0.0], [0.0, 0.0, 6.114]], "supercell_ang": [[0.0, 12.227, 12.227], [12.227, 0.0, 12.227], [12.227, 12.227, 0.0]], "lowest_form": ["Ru 0.00 0.00 0.00", "Zn 1.53 1.53 -1.53", "Zn 1.53 -1.53 1.54", "Zn -1.54 -1.54 -1.53", "Zn -1.54 1.53 1.54", "Te 3.09 0.00 0.00", "Te -0.01 3.09 0.00", "Te -0.01 0.00 -3.09", "Te -0.01 -3.09 0.01", "Te -0.01 0.00 3.10", "Te -3.10 0.00 0.01"], "highest_saddle": ["Ru 0.00 0.00 0.00", "Zn 0.95 -2.03 0.89", "Te -0.81 -0.29 2.49", "Te 2.52 -0.29 -0.84", "Zn -2.32 1.19 0.85", "Zn 0.89 1.17 -2.35", "Te -0.70 2.69 -0.75", "Te -0.69 -3.43 -0.74", "Zn -2.18 -1.83 -2.22", "Te -3.79 -0.35 -0.72", "Te -0.69 -0.36 -3.83", "Zn 0.82 1.20 3.90", "Zn 3.94 1.20 0.79", "Te 2.35 2.67 2.31", "Zn 0.84 4.21 0.79"]}, "notes_on_the_results": {"doubts": ["The search reached its limit of time before it had tried every likely hop, so a lower path is likelier than usual."]}, "warnings_in_any_run_including_those_set_aside": {"cutoff_below_recommended": "The cutoff of 420 eV is below the recommended 500 eV.", "changed_orbitals": "An atom's p, d or f electrons moved to other orbitals or atoms between two SCF runs.", "neb_electronic_states": "The barrier may be based on energies from two different electronic states.", "neb_end_point": "The last end point is at least 0.027 eV higher than another geometry on the same side of the energy maximum, so the barrier from this end point is underestimated."}, "run_times": ["a first look at one charge, with several r²SCAN relaxations side by side, in our DFT code (65 atoms): 1,989 s on 16 vCPUs (AMD EPYC).", "a stretch of the search, which is many r²SCAN relaxations and elastic bands, in our DFT code, 6 runs (65 to 129 atoms): 4,098 to 7,389 s each on 32 vCPUs (AMD EPYC).", "r²SCAN single point, in our DFT code, 4 runs (65 atoms): 57 to 233 s each on 16 vCPUs (AMD EPYC).", "r²SCAN single point, at the higher cutoff and on the finer mesh, in our DFT code, 3 runs (129 atoms): 518 to 747 s each on 16 vCPUs (AMD EPYC).", "relaxations in r²SCAN and then in HSE06, in our DFT code (65 atoms): 1,057 s on 16 vCPUs (AMD EPYC).", "elastic bands in r²SCAN and then in HSE06, with their ends' relaxations, in our DFT code, 4 runs (65 atoms): 2,587 to 4,085 s each on 32 vCPUs (AMD EPYC).", "HSE06 single point, in our DFT code (65 atoms): 1,134 s on 16 vCPUs (AMD EPYC)."]}